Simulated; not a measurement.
{"material": "amorphous SiO₂/largely crystalline HfO₂ with an oxide layer of 75% La and 25% Ac", "family": "dipole layers between amorphous silica and largely crystalline hafnia", "design": {"dopant": "Ac", "codopant": "La", "share": 75}, "added_cations_1e14_per_cm2": {"Ac": 1.81, "La": 5.44}, "method": "Learned potentials made this structure. NEP89 quenched the two films, and PET-MAD relaxed them, and then, with every mass set to 25 u, melted the middle of the stack at 5000 K, held it at 3200 K for 4.5 ps, cooled it to 1400 K in 9 ps and then to 100 K, and relaxed it. r²SCAN at 500 eV (PAW, Γ point, dipole correction) then relaxed it for up to 12 steps, towards 0.12 eV/Å. Atoms tagged 0 stayed where the potentials put them, and those tagged 2 moved as one body. The undoped stacks' and crystalline oxides' values were calculated beforehand in the DFT code, with the same PAW files. A threshold shift is the vacuum step of a blank, which is the same stack with a layer of HfO₂, less this stack's.", "check_against_measurements": "This method missed its check: for six elements, differences between mean shifts were 0.32 V off, where 0.25 was allowed and predicting no change gives 0.44. That supports a large change's direction, and not its size. The other quantities are unchecked. No measured shift was compared for Ac.", "limits": "There is no silicon channel, gate metal or fixed charge, and the layer was put at the interface by hand. The potentials have no explicit long-range electrostatics. PET-MAD's energies favour large dipoles more than r²SCAN's do, so it probably exaggerates differences between layers. The slab's free faces can set its gap. The melt's height is fixed by an assumed volume for each oxide, which the added thickness mostly repeats.", "note": "This is one small glass. Its step scatters from glass to glass by 0.6 to 1.2 V, depending on the layer, so only the mean of many is a prediction. A state's shares are as the DFT code divides it among the atoms, and another division would give other shares.", "zero_of_the_shifts": "The blank only adds HfO₂ to HfO₂, which should shift nothing, yet its vacuum step lies 0.26 ± 0.05 V from that of the stack with no layer, for an unknown cause. So the zero of these shifts is unsure by about that much, and those from the blank were mostly more negative than the measured ones.", "threshold_shift_of_all_cells_V": {"mean": -0.598, "standard_error": 0.068, "cells": 128, "mean_from_the_stack_with_no_layer": -0.333}, "r2SCAN": {"vacuum_step_hafnia_less_silica_eV": -1.19, "slab_gap_eV": 4.152, "highest_filled_state_shares": {"Si": 0.04, "O": 0.95, "Hf": 0.0, "La": 0.01, "Ac": 0.0}, "lowest_empty_state_shares": {"Si": 0.0, "O": 0.4, "Hf": 0.51, "La": 0.09, "Ac": 0.0}, "threshold_shift_V": -0.338, "largest_force_left_eV_per_angstrom": 0.054, "dopants": {"Ac": {"effective_coordination_number": 6.32, "oxygen_bond_angstrom": 2.621, "share_of_its_oxygens_on_Si": 0.5, "share_of_its_oxygens_on_Hf": 0.5}, "La": {"effective_coordination_number": 5.85, "oxygen_bond_angstrom": 2.45, "share_of_its_oxygens_on_Si": 0.34, "share_of_its_oxygens_on_Hf": 0.72}}, "Si_O_Si_bridges": 42, "oxygens_on_one_Si": 11, "O_O_bonds": 0}, "structure_from_the_learned_potentials": {"cell_angstrom": [10.5, 10.5, 30.0], "elements": "Si O O O O O O O O O Si O Si O O Si Si Si O O O O Si O O O O O Si O O Si O O O Si Si O O O O O O O O Si O Si O O Si Si Si O Si Si Si Si O O Si O O Si O O O Si O O Si O O O Hf Hf Hf O O Hf Hf O O O O Hf O O O Hf O O Hf O O O Hf O O Hf Hf Hf O Hf O O O O Hf O Hf O O O Hf Hf O O O O Hf O Hf O Hf O O O O Hf O O O O O O O Hf O O O O Hf Hf O La O O O O O La La O O O O La La O Ac O Ac La", "tags": "10111111100010110000100100100100111111000100100010111111100011001100011121121111111122221112121212122121122122222111212221212212122211211121122211111111111111111111", "positions_angstrom": [[6.881, 3.774, 11.425], [1.604, 3.578, 8.889], [7.489, 2.28, 11.202], [0.916, 2.778, 11.274], [8.12, 4.768, 11.747], [8.321, 10.388, 10.56], [6.29, 8.649, 13.745], [6.177, 4.416, 10.087], [5.324, 9.215, 11.137], [5.848, 6.997, 9.251], [1.526, 3.075, 7.356], [8.261, 9.441, 5.624], [8.19, 0.973, 11.878], [1.726, 1.472, 7.29], [9.899, 6.57, 12.059], [0.708, 7.535, 11.838], [8.939, 3.014, 6.271], [4.393, 4.19, 7.298], [9.164, 0.213, 7.747], [5.529, 4.785, 6.239], [3.993, 0.903, 10.928], [5.599, 0.946, 6.453], [9.341, 0.075, 6.13], [0.748, 8.444, 13.147], [7.541, 5.536, 7.809], [2.897, 3.779, 6.692], [3.591, 2.21, 13.511], [0.413, 10.182, 5.868], [8.28, 0.438, 9.068], [1.931, 6.487, 11.779], [4.138, 5.215, 8.53], [7.196, 8.347, 6.257], [10.128, 4.76, 10.061], [8.41, 6.762, 9.969], [0.866, 0.294, 10.239], [0.687, 1.179, 11.572], [1.429, 9.38, 9.714], [5.912, 3.8, 12.667], [1.435, 9.415, 8.108], [3.192, 10.084, 6.22], [8.231, 4.339, 5.567], [4.014, 7.658, 12.972], [5.116, 2.912, 7.993], [6.744, 0.899, 8.783], [9.608, 2.145, 9.422], [7.1, 5.345, 6.249], [7.702, 2.66, 7.294], [7.386, 6.855, 8.753], [2.93, 9.108, 10.241], [7.171, 6.848, 5.569], [0.216, 3.261, 9.82], [5.101, 5.607, 9.773], [3.483, 0.975, 12.5], [7.439, 0.543, 13.196], [4.291, 9.978, 10.106], [9.137, 5.68, 10.931], [5.07, 8.883, 12.759], [1.708, 10.411, 6.852], [7.702, 8.119, 7.786], [9.097, 1.572, 5.479], [8.708, 4.68, 15.72], [3.246, 5.194, 13.588], [4.488, 10.1, 8.449], [6.295, 1.896, 7.591], [0.527, 8.222, 10.371], [5.036, 5.948, 16.323], [5.653, 8.899, 6.274], [4.717, 10.113, 6.84], [10.487, 3.394, 6.781], [1.859, 0.701, 12.585], [3.407, 6.272, 12.394], [4.314, 5.851, 11.135], [4.729, 5.963, 24.521], [1.203, 5.891, 20.793], [7.646, 7.598, 20.371], [6.167, 9.466, 22.994], [1.879, 0.872, 20.065], [2.997, 3.404, 15.922], [4.89, 9.495, 16.865], [5.23, 9.29, 18.808], [2.289, 7.691, 20.354], [3.794, 6.341, 20.822], [6.399, 2.582, 20.913], [6.505, 5.931, 20.916], [2.287, 5.965, 24.47], [0.917, 2.465, 22.989], [9.979, 9.464, 24.521], [5.053, 0.716, 22.703], [3.987, 0.034, 19.995], [10.305, 1.939, 17.239], [1.34, 9.496, 20.764], [10.302, 7.715, 22.706], [4.995, 1.721, 19.833], [5.054, 7.714, 22.708], [9.033, 8.838, 19.513], [10.303, 4.216, 22.705], [6.632, 6.012, 17.366], [2.287, 2.465, 24.462], [6.671, 4.445, 18.526], [8.833, 4.213, 24.098], [6.17, 2.464, 22.999], [7.626, 4.3, 20.333], [9.979, 5.964, 24.521], [10.446, 9.063, 17.931], [9.689, 3.802, 16.64], [5.053, 4.213, 22.707], [2.328, 0.712, 22.507], [0.94, 3.198, 18.36], [0.918, 5.966, 22.995], [2.287, 9.468, 24.468], [3.581, 4.212, 24.095], [7.538, 2.467, 24.477], [7.581, 4.21, 22.514], [9.446, 4.961, 14.351], [2.871, 4.736, 20.601], [2.917, 3.182, 17.842], [7.58, 0.72, 22.514], [0.771, 2.201, 20.926], [7.58, 7.714, 22.513], [4.728, 9.464, 24.518], [3.581, 0.713, 24.093], [6.437, 0.709, 18.73], [6.167, 5.963, 22.997], [0.849, 1.698, 15.626], [3.582, 7.713, 24.096], [7.538, 9.468, 24.468], [2.712, 5.099, 18.556], [2.331, 4.216, 22.508], [8.434, 1.288, 16.804], [8.832, 7.714, 24.097], [9.981, 2.463, 24.518], [10.302, 0.714, 22.703], [6.526, 7.617, 18.581], [3.608, 8.136, 18.91], [4.728, 2.462, 24.521], [8.512, 6.123, 16.538], [4.909, 2.73, 18.109], [6.895, 2.442, 17.391], [7.538, 5.966, 24.47], [1.09, 6.025, 15.985], [8.816, 5.864, 19.832], [2.33, 7.714, 22.512], [0.918, 9.465, 22.993], [8.833, 0.714, 24.097], [1.019, 7.506, 18.671], [5.064, 3.81, 14.631], [1.525, 9.05, 16.503], [2.549, 1.167, 18.036], [4.199, 10.218, 13.314], [6.491, 9.289, 20.711], [7.204, 4.073, 15.939], [8.498, 0.632, 20.242], [7.094, 10.22, 15.263], [0.098, 0.447, 18.708], [9.765, 1.112, 12.317], [3.279, 2.738, 20.142], [8.514, 2.753, 19.208], [2.965, 7.068, 16.839], [0.099, 5.341, 18.387], [9.198, 8.894, 16.434], [3.028, 0.342, 15.785], [5.861, 1.672, 15.862], [1.298, 3.795, 14.26], [10.127, 7.422, 14.833]]}, "structure_after_r2SCAN": {"cell_angstrom": [10.5, 10.5, 30.0], "elements": "Si O O O O O O O O O Si O Si O O Si Si Si O O O O Si O O O O O Si O O Si O O O Si Si O O O O O O O O Si O Si O O Si Si Si O Si Si Si Si O O Si O O Si O O O Si O O Si O O O Hf Hf Hf O O Hf Hf O O O O Hf O O O Hf O O Hf O O O Hf O O Hf Hf Hf O Hf O O O O Hf O Hf O O O Hf Hf O O O O Hf O Hf O Hf O O O O Hf O O O O O O O Hf O O O O Hf Hf O La O O O O O La La O O O O La La O Ac O Ac La", "tags": "10111111100010110000100100100100111111000100100010111111100011001100011121121111111122221112121212122121122122222111212221212212122211211121122211111111111111111111", "positions_angstrom": [[6.874, 3.714, 11.355], [1.604, 3.578, 8.889], [7.526, 2.233, 11.15], [0.896, 2.707, 11.256], [8.091, 4.724, 11.7], [8.327, 10.331, 10.531], [6.232, 8.512, 13.637], [6.194, 4.391, 10.019], [5.32, 9.188, 11.06], [5.848, 6.997, 9.251], [1.526, 3.075, 7.356], [8.261, 9.441, 5.624], [8.177, 0.907, 11.841], [1.726, 1.472, 7.29], [9.902, 6.527, 12.006], [0.71, 7.472, 11.719], [8.939, 3.014, 6.271], [4.393, 4.19, 7.298], [9.164, 0.213, 7.747], [5.529, 4.785, 6.239], [3.968, 0.896, 10.82], [5.599, 0.946, 6.453], [9.341, 0.075, 6.13], [0.789, 8.396, 13.008], [7.541, 5.536, 7.809], [2.897, 3.779, 6.692], [3.498, 2.234, 13.327], [0.413, 10.182, 5.868], [8.28, 0.438, 9.068], [1.915, 6.41, 11.597], [4.138, 5.215, 8.53], [7.196, 8.347, 6.257], [10.117, 4.714, 10.051], [8.412, 6.746, 9.959], [0.808, 0.249, 10.21], [0.666, 1.104, 11.56], [1.404, 9.348, 9.697], [5.862, 3.69, 12.548], [1.435, 9.415, 8.108], [3.192, 10.084, 6.22], [8.231, 4.339, 5.567], [3.872, 7.721, 12.85], [5.116, 2.912, 7.993], [6.744, 0.899, 8.783], [9.597, 2.12, 9.386], [7.1, 5.345, 6.249], [7.702, 2.66, 7.294], [7.386, 6.855, 8.753], [2.902, 9.086, 10.236], [7.171, 6.848, 5.569], [0.208, 3.218, 9.806], [5.12, 5.593, 9.761], [3.472, 0.964, 12.379], [7.394, 0.433, 13.113], [4.266, 9.949, 10.067], [9.113, 5.636, 10.9], [5.033, 8.854, 12.663], [1.708, 10.411, 6.852], [7.702, 8.119, 7.786], [9.097, 1.572, 5.479], [8.598, 4.667, 15.495], [3.168, 5.257, 13.537], [4.488, 10.1, 8.449], [6.295, 1.896, 7.591], [0.489, 8.162, 10.268], [4.939, 5.899, 16.113], [5.653, 8.899, 6.274], [4.717, 10.113, 6.84], [10.487, 3.394, 6.781], [1.863, 0.583, 12.519], [3.359, 6.283, 12.311], [4.363, 5.835, 11.138], [4.648, 5.894, 24.254], [1.105, 5.82, 20.539], [7.544, 7.54, 20.111], [6.086, 9.397, 22.728], [1.788, 0.796, 19.818], [2.886, 3.277, 15.728], [4.776, 9.41, 16.621], [5.103, 9.211, 18.556], [2.174, 7.614, 20.085], [3.696, 6.252, 20.577], [6.328, 2.507, 20.647], [6.41, 5.87, 20.658], [2.206, 5.896, 24.203], [0.836, 2.396, 22.722], [9.898, 9.396, 24.254], [4.972, 0.647, 22.436], [3.874, -0.068, 19.768], [10.158, 1.893, 17.012], [1.244, 9.416, 20.519], [10.221, 7.646, 22.44], [4.89, 1.62, 19.628], [4.973, 7.645, 22.441], [8.915, 8.798, 19.278], [10.222, 4.147, 22.438], [6.534, 5.962, 17.142], [2.206, 2.397, 24.196], [6.555, 4.405, 18.3], [8.752, 4.145, 23.831], [6.089, 2.396, 22.732], [7.539, 4.251, 20.072], [9.898, 5.896, 24.254], [10.322, 9.008, 17.689], [9.603, 3.742, 16.345], [4.972, 4.145, 22.44], [2.248, 0.644, 22.24], [0.841, 3.125, 18.109], [0.837, 5.897, 22.728], [2.206, 9.4, 24.201], [3.5, 4.144, 23.828], [7.457, 2.399, 24.21], [7.5, 4.142, 22.247], [9.307, 4.991, 14.124], [2.769, 4.663, 20.333], [2.825, 3.098, 17.634], [7.5, 0.652, 22.247], [0.675, 2.13, 20.671], [7.499, 7.646, 22.246], [4.647, 9.395, 24.252], [3.5, 0.644, 23.826], [6.302, 0.628, 18.484], [6.086, 5.895, 22.73], [0.685, 1.614, 15.402], [3.501, 7.644, 23.83], [7.457, 9.4, 24.201], [2.616, 5.034, 18.3], [2.25, 4.148, 22.242], [8.291, 1.223, 16.639], [8.751, 7.646, 23.83], [9.9, 2.395, 24.251], [10.221, 0.646, 22.436], [6.425, 7.568, 18.338], [3.508, 8.028, 18.651], [4.647, 2.394, 24.254], [8.437, 6.08, 16.358], [4.81, 2.686, 17.942], [6.755, 2.418, 17.169], [7.457, 5.897, 24.203], [0.963, 5.96, 15.765], [8.72, 5.82, 19.581], [2.249, 7.646, 22.246], [0.837, 9.396, 22.726], [8.752, 0.646, 23.831], [0.896, 7.451, 18.428], [4.929, 3.796, 14.484], [1.34, 8.964, 16.243], [2.472, 1.087, 17.819], [4.244, 10.244, 13.207], [6.386, 9.228, 20.475], [7.102, 4.052, 15.731], [8.374, 0.575, 19.956], [6.921, 10.134, 15.183], [-0.001, 0.381, 18.456], [9.747, 1.049, 12.306], [3.179, 2.638, 19.942], [8.449, 2.736, 18.944], [2.861, 7.029, 16.555], [0.006, 5.27, 18.126], [9.019, 8.844, 16.233], [2.822, 0.317, 15.502], [5.738, 1.661, 15.669], [1.139, 3.812, 14.091], [10.014, 7.42, 14.631]]}, "run_times": ["melt and quench of 2 cells with the learned potential PET-MAD, 64 runs (164 atoms): 1,995 to 6,386 s each on 4 vCPUs (AMD EPYC, Intel Xeon).", "r²SCAN relaxation, 128 runs (164 atoms): 280 to 3,078 s each on 16 vCPUs (AMD EPYC, Intel Xeon).", "HSE06 single point, 4 runs (164 atoms): 790 to 1,304 s each on 16 vCPUs (AMD EPYC, Intel Xeon)."]}